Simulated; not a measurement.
{"material": "amorphous Ta₈₇Ba₁₃ oxide", "family": "optical oxide films and glasses", "design": {"base": "Ta", "second": "Ba", "second_percent": 13, "third": null, "third_percent": 0, "fourth": null, "fourth_percent": 0}, "nominal_atomic_percent": {"Ba": 3.93, "O": 69.74, "Ta": 26.32}, "method": "One cell of this glass, which learned potentials quenched from the melt and DFT then relaxed. One cell's values scatter about the glass's. Springs kept the hot anions from pairing. So fast a quench leaves more disorder than a real glass has, and the composition may really crystallise or unmix. VASP then calculated the cells in r²SCAN+rVV10 at one k-point, without spin. A cell counts as relaxed if no force is over 0.15 eV/Å. A learned potential proposes how the ions follow a strain or a field, and directions in which it slides are pinned. That can leave one cell's modulus a fifth too high. The moduli are Voigt's averages, an upper bound. Neighbours are counted within 1.32 times the cation's usual distance to its three nearest anions, and their means are over the cations. The mean bond length averages each kind of bond's median. The formation energy is from the elements' crystals and molecules, whose runs had their own cutoff and k-meshes, with no correction. The electrons' responses are plain r²SCAN's. The spectrum is of independent electrons on a finer mesh, with the empty bands raised by HSE06's shift. Tauc's line is fitted where α is 30,000 to 200,000 per cm, and no gap is given where it ends well below the cells' lowest transitions. The index is at 633 nm, from ε∞ in a finite field, with that spectrum's dispersion.", "check_against_measurements": {"summary": "Against measurements on dense films and bulk glasses of oxides and oxynitrides, this method's mean error, and its root-mean-square error in a change, were: density 1% low and 5% (45 cases); Young's modulus 18% low and 21% (29 cases); index 1% high and 3% (34 cases); dielectric constant κ 3% low and 37% (76 cases); Tauc gap 13% low and 23% (31 cases, and 1 with no value). Over amorphous materials of all sorts, they were 1% high and 2% for 50 bond lengths, and 1% high and 13% for 53 coordination numbers. No formation energy or thermal conductivity was compared.", "properties": {"density": {"bar": "met", "least_change_taken_as_resolved": "12%"}, "Young's modulus": {"bar": "missed, with an error in a change of 21% (23% among films), against a bar of 11% and 64% for predicting no change", "least_change_taken_as_resolved": "26%"}, "refractive index": {"bar": "missed, with an error in a change of 4.1% among films, against a bar of 3.5% and 19% for predicting no change", "least_change_taken_as_resolved": "7%"}, "dielectric constant κ": {"bar": "missed, with an error in a change of 37% (45% among films), against a bar of 15% and 90% for predicting no change", "least_change_taken_as_resolved": "57%"}, "Tauc gap": {"bar": "missed, with an error in a change of 23%, against a bar of 9% and 39% for predicting no change", "least_change_taken_as_resolved": "26%"}, "mean bond length": {"bar": "missed, with an error in a change of 2.7% among films, against a bar of 2% and 22% for predicting no change", "least_change_taken_as_resolved": "4%"}, "mean coordination number": {"bar": "missed, with an error in a change of 13% (15% among films), against a bar of 10% and 69% for predicting no change", "least_change_taken_as_resolved": "17%"}}}, "atoms_in_the_cell": {"Ba": 4, "O": 69, "Ta": 26}, "density_g_per_cm3": 7.81, "youngs_modulus_gpa": 88.289, "mean_coordination": 6.333, "mean_bond_length_angstrom": 2.131, "formation_energy_ev_per_atom": -3.088, "static_dielectric_constant": 20.529, "refractive_index": 2.112, "tauc_gap_ev": 4.437, "bulk_modulus_gpa": 84.101, "shear_modulus_gpa": 33.316, "electronic_dielectric_constant": 4.284, "hse06_gap_between_levels_at_gamma_ev": 4.593, "failures": [], "structure_from_the_learned_potential": {"cubic_cell_side_angstrom": 11.242, "positions_angstrom": {"Ba": [[7.943, 6.309, 9.83], [1.943, 7.922, 3.854], [5.554, 0.578, 8.83], [5.574, 6.739, 2.516]], "O": [[0.547, 4.194, 1.943], [10.645, 4.73, 7.475], [7.689, 8.917, 5.644], [3.925, 9.715, 9.773], [2.895, 4.997, 3.86], [0.09, 0.803, 4.232], [2.796, 3.972, 0.04], [7.922, 4.367, 7.95], [4.491, 4.167, 1.874], [3.997, 2.739, 4.804], [3.126, 10.819, 7.247], [1.853, 2.799, 3.678], [4.639, 2.278, 10.884], [7.148, 6.819, 7.336], [9.961, 4.309, 9.776], [9.879, 8.676, 2.405], [10.671, 9.475, 4.62], [1.263, 10.282, 2.605], [6.442, 6.366, 4.943], [4.46, 6.972, 7.152], [1.482, 5.761, 5.996], [8.988, 5.034, 5.312], [9.181, 2.29, 0.634], [2.462, 8.426, 6.236], [7.097, 9.859, 1.751], [7.576, 7.381, 0.937], [2.974, 7.146, 9.171], [0.943, 6.002, 10.929], [5.191, 9.322, 7.284], [1.984, 0.193, 11.061], [6.696, 3.265, 3.254], [10.173, 7.432, 6.301], [5.688, 0.679, 3.694], [9.637, 10.759, 1.04], [8.896, 4.82, 2.009], [4.944, 8.421, 4.53], [10.031, 2.43, 6.537], [2.892, 0.24, 4.388], [4.366, 10.864, 1.144], [0.083, 1.056, 1.82], [4.924, 4.643, 9.22], [9.897, 9.398, 7.993], [10.002, 1.721, 9.358], [6.775, 4.155, 0.432], [3.441, 8.312, 1.158], [10.931, 7.076, 8.888], [2.963, 1.853, 8.944], [9.603, 8.408, 10.695], [2.675, 1.948, 1.646], [8.029, 1.659, 8.063], [9.363, 11.16, 6.445], [7.833, 10.608, 9.412], [9.409, 2.793, 3.423], [6.17, 3.88, 5.984], [2.421, 6.003, 1.732], [1.916, 4.768, 8.675], [4.433, 6.107, 11.231], [10.839, 6.228, 3.839], [8.974, 0.053, 3.675], [1.433, 8.638, 10.974], [1.45, 9.293, 8.488], [10.654, 10.805, 9.931], [7.678, 1.748, 5.28], [0.67, 2.401, 10.837], [1.942, 2.275, 6.331], [6.839, 1.489, 1.231], [3.569, 4.437, 6.645], [0.15, 4.0, 4.855], [5.172, 1.214, 6.375]], "Ta": [[3.289, 0.983, 6.083], [9.333, 3.153, 8.151], [1.698, 0.96, 3.041], [9.466, 1.504, 4.931], [9.178, 0.085, 8.498], [2.662, 6.858, 0.082], [2.574, 4.025, 2.181], [10.85, 5.732, 5.84], [2.22, 3.959, 5.335], [8.67, 8.861, 1.017], [0.251, 5.344, 9.336], [10.448, 4.516, 3.128], [3.025, 9.906, 0.079], [4.876, 4.12, 11.197], [5.855, 2.378, 4.86], [5.985, 0.082, 1.998], [2.563, 2.051, 10.664], [5.912, 8.061, 6.022], [3.661, 5.516, 8.146], [9.496, 9.208, 6.027], [11.224, 8.936, 9.497], [7.369, 5.304, 6.21], [7.852, 3.211, 1.764], [10.508, 10.547, 2.847], [10.538, 1.168, 0.045], [3.286, 8.815, 7.75]]}}, "structure_relaxed_by_dft": {"cubic_cell_side_angstrom": 11.057, "positions_angstrom": {"Ba": [[7.59, 6.132, 9.504], [2.027, 8.114, 3.825], [5.322, 0.511, 8.747], [5.579, 7.168, 2.409]], "O": [[0.53, 4.366, 2.149], [10.656, 4.216, 7.624], [7.491, 8.944, 5.675], [3.389, 9.782, 9.666], [2.923, 4.94, 4.037], [0.192, 0.57, 4.135], [2.725, 4.576, 0.183], [7.672, 4.149, 7.6], [4.485, 4.322, 1.964], [4.011, 2.514, 4.653], [3.083, 10.467, 6.866], [1.845, 2.747, 3.622], [4.368, 2.679, 10.567], [7.16, 6.709, 7.118], [9.404, 4.172, 9.666], [9.357, 8.696, 2.029], [10.402, 9.163, 4.365], [1.177, 10.154, 2.06], [6.63, 6.484, 4.654], [4.633, 6.368, 6.684], [1.875, 5.387, 6.555], [9.137, 4.923, 5.299], [9.119, 2.342, 0.588], [2.357, 7.899, 6.305], [6.724, 9.888, 1.439], [7.17, 7.575, 0.477], [2.913, 6.968, 8.984], [0.672, 6.162, 10.56], [5.019, 8.837, 7.492], [1.475, 0.622, 10.886], [6.871, 2.971, 3.124], [9.87, 7.179, 6.178], [5.604, 0.659, 3.502], [9.429, 10.8, 0.878], [8.803, 4.82, 2.245], [4.762, 8.441, 4.585], [9.84, 2.309, 6.503], [2.839, 0.066, 3.924], [3.915, 0.001, 1.077], [11.014, 1.274, 1.864], [4.908, 4.907, 9.145], [9.594, 8.921, 7.973], [10.017, 1.534, 9.15], [6.745, 4.364, 0.368], [3.285, 8.415, 1.106], [0.031, 6.462, 8.25], [2.872, 1.479, 8.839], [9.479, 7.943, 10.379], [2.495, 2.333, 1.387], [7.869, 1.316, 8.185], [9.512, 10.841, 6.494], [7.836, 10.103, 9.757], [9.642, 2.783, 3.688], [6.112, 3.945, 5.519], [2.288, 6.227, 1.928], [2.031, 4.103, 8.94], [4.458, 6.378, 0.118], [0.071, 6.176, 4.264], [8.788, 0.107, 3.533], [1.282, 8.46, 10.802], [1.157, 9.132, 8.274], [10.526, 10.415, 9.801], [7.662, 1.57, 5.317], [0.482, 2.966, 10.547], [1.972, 1.884, 6.127], [6.563, 1.69, 0.876], [3.714, 3.762, 6.861], [0.423, 3.978, 5.158], [5.205, 1.003, 6.199]], "Ta": [[3.364, 0.768, 5.624], [9.002, 2.934, 8.063], [1.666, 1.087, 2.716], [9.545, 1.343, 4.908], [9.126, 10.82, 8.548], [2.553, 6.798, 0.145], [2.521, 4.222, 2.274], [11.03, 5.623, 6.235], [2.403, 3.689, 5.422], [8.296, 9.008, 0.447], [0.221, 4.646, 9.471], [10.305, 4.61, 3.458], [2.524, 9.975, 0.209], [4.819, 4.444, 0.055], [5.995, 2.218, 4.754], [5.692, 0.326, 1.72], [2.435, 2.493, 10.224], [5.796, 7.911, 5.994], [3.605, 5.364, 7.844], [9.338, 8.948, 5.925], [11.054, 8.087, 9.298], [7.383, 5.278, 5.902], [7.822, 3.284, 1.545], [10.232, 10.327, 2.683], [10.547, 1.085, 11.004], [2.989, 8.73, 7.751]]}}, "run_times": ["melt and quench on the learned potential PET-MAD-S 1.6 (with VASP's single points, to correct its pressure), 6 runs (99 atoms): 5,496 to 9,424 s each on 4 vCPUs (AMD EPYC, Intel Xeon).", "r²SCAN+rVV10 relaxation in VASP, 6 runs (99 atoms): 428 to 3,163 s each on 16 vCPUs (AMD EPYC, Intel Xeon).", "r²SCAN response to a field in VASP, 4 runs (99 atoms): 1,337 to 3,276 s each on 16 vCPUs (AMD EPYC, Intel Xeon).", "r²SCAN+rVV10 force constants in VASP, 4 runs (99 atoms): 752 to 1,174 s each on 16 vCPUs (AMD EPYC, Intel Xeon).", "r²SCAN+rVV10 elastic constants in VASP, 6 runs (99 atoms): 897 to 1,565 s each on 16 vCPUs (AMD EPYC, Intel Xeon).", "HSE06 levels in VASP, 4 runs (99 atoms): 279 to 482 s each on 16 vCPUs (AMD EPYC, Intel Xeon).", "r²SCAN optical spectrum in VASP, 4 runs (99 atoms): 706 to 1,098 s each on 16 vCPUs (AMD EPYC)."]}